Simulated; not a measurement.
{"material": "amorphous SiO₂/largely crystalline HfO₂ with an oxide layer of 75% P and 25% Y", "family": "dipole layers between amorphous silica and largely crystalline hafnia", "design": {"dopant": "P", "codopant": "Y", "share": 25}, "added_cations_1e14_per_cm2": {"P": 5.44, "Y": 1.81}, "method": "Learned potentials made this structure. NEP89 quenched the two films, and PET-MAD relaxed them, and then, with every mass set to 25 u, melted the middle of the stack at 5000 K, held it at 3200 K for 4.5 ps, cooled it to 1400 K in 9 ps and then to 100 K, and relaxed it. r²SCAN at 500 eV (PAW, Γ point, dipole correction) then relaxed it for up to 12 steps, towards 0.12 eV/Å. Atoms tagged 0 stayed where the potentials put them, and those tagged 2 moved as one body. The undoped stacks' and crystalline oxides' values were calculated beforehand in the DFT code, with the same PAW files. A threshold shift is the vacuum step of a blank, which is the same stack with a layer of HfO₂, less this stack's. Each film's order is measured by the strongest Bragg peak of its outermost 12 cations, which is 1 in a perfect crystal. With only that many atoms, even a glass has a sizeable peak by chance. They are mostly atoms that are held during the melt, so either film can be less ordered nearer the layer. A cell counts only if a chain of bonds to oxygen joins the silica to the hafnia. By our own rule, a bond is within 1.25 times the sum of two covalent radii, or 3.1 Å for Ag, Cd, Hg, Tl, Pb, Bi and Po. This test wasn't applied to the blank's cells, or to those of the check against measurements. In trials with P alone, no chain of bonds joined the silica to the hafnia in 3 of 16 cells. The shift of such a cell is that of two separate faces with the oxide between them, and not of a bonded gate stack.", "check_against_measurements": "This method missed its check: for six elements, differences between mean shifts were 0.32 V off, where 0.25 was allowed and predicting no change gives 0.44. That supports a large change's direction, and not its size. The other quantities are unchecked. No measured shift was compared for P. Measured with Y alone, in other stacks: −0.14 V for 0.1 nm of its oxide, and −0.22 V for 0.7 nm (Zheng et al., IEEE Transactions on Electron Devices, 2022).", "limits": "There is no silicon channel, gate metal or fixed charge, and the layer was put at the interface by hand. The potentials have no explicit long-range electrostatics. PET-MAD's energies favour large dipoles more than r²SCAN's do, so it probably exaggerates differences between layers. The slab's free faces can set its gap. The melt's height is fixed by an assumed volume for each oxide, which the added thickness mostly repeats.", "zero_of_the_shifts": "The blank only adds HfO₂ to HfO₂, which should shift nothing, yet its vacuum step lies 0.26 ± 0.05 V from that of the stack with no layer, for an unknown cause. So the zero of these shifts is unsure by about that much, and those from the blank were mostly more negative than the measured ones.", "threshold_shift_of_all_cells_V": {"mean": -0.42, "standard_error": 0.111, "cells": 114, "mean_from_the_stack_with_no_layer": -0.139}, "r2SCAN": {"vacuum_step_hafnia_less_silica_eV": -1.863, "slab_gap_eV": 3.776, "highest_filled_state_shares": {"O": 0.93, "Si": 0.0, "Hf": 0.07, "P": 0.0, "Y": 0.0}, "lowest_empty_state_shares": {"O": 0.42, "Si": 0.0, "Hf": 0.58, "P": 0.0, "Y": 0.0}, "threshold_shift_V": 0.448, "largest_force_left_eV_per_angstrom": 0.102, "dopants": {"P": {"effective_coordination_number": 3.88, "oxygen_bond_angstrom": 1.537, "share_of_its_oxygens_on_Si": 0.05, "share_of_its_oxygens_on_Hf": 0.64}, "Y": {"effective_coordination_number": 5.69, "oxygen_bond_angstrom": 2.308, "share_of_its_oxygens_on_Si": 0.08, "share_of_its_oxygens_on_Hf": 0.62}}, "strongest_Bragg_peak_of_the_outermost": {"Hf": 1.0, "Si": 0.65}, "fewest_bonds_to_cut_to_part_the_films": 3, "Si_O_Si_bridges": 47, "oxygens_on_one_Si": 2, "O_O_bonds": 0}, "structure_from_the_learned_potentials": {"cell_angstrom": [10.5, 10.5, 30.0], "elements": "O O O O O Si Si O Si Si Si O Si Si O O O Si O Si Si O O Si Si Si O O O O O Si O O O O O O O O Si O O O Si O O O O O O O O Si O O O Si Si O Si Si Si O Si O Si O O O O O Hf O O O Hf O Hf O O O O O O O Hf O O O Hf Hf O O O O Hf O O O O O O Hf Hf O Hf O Hf O O Hf O O Hf Hf O O Hf O Hf O Hf O Hf O Hf O O Hf O Hf O O Hf O O O O O O O Hf Hf O O P O O O O P O P P O O P O O O P O Y O O Y O O O", "tags": "10101100000011110010110100110001001100111010000101011100101101001011011021122222121211221221222121211111111222211122211221121112221212122121121111111111111111111111111111", "positions_angstrom": [[10.027, 7.388, 10.64], [6.463, 9.793, 5.19], [8.392, 6.085, 12.134], [7.145, 3.904, 5.571], [5.836, 5.33, 12.357], [9.36, 0.776, 8.963], [5.062, 9.721, 6.028], [4.737, 3.018, 6.114], [2.286, 0.317, 6.107], [1.471, 7.931, 7.376], [6.609, 5.971, 8.463], [3.157, 4.156, 7.844], [2.191, 5.514, 11.713], [9.74, 5.9, 11.245], [1.295, 8.157, 8.949], [3.244, 4.456, 12.377], [5.326, 6.929, 8.088], [5.747, 4.28, 6.305], [2.595, 6.972, 12.184], [3.699, 2.698, 7.304], [0.382, 8.689, 10.158], [4.885, 3.658, 10.528], [3.79, 0.089, 5.471], [4.829, 4.109, 12.103], [8.681, 3.822, 6.138], [6.807, 9.943, 8.457], [9.947, 9.962, 9.739], [4.086, 8.865, 11.174], [4.597, 8.189, 5.918], [6.177, 4.528, 7.856], [0.676, 4.201, 8.482], [3.997, 2.392, 10.022], [8.748, 3.639, 7.758], [8.982, 10.395, 5.251], [0.578, 5.329, 12.029], [6.79, 6.074, 10.045], [1.889, 9.407, 6.819], [8.011, 6.479, 7.742], [9.767, 2.187, 9.673], [7.73, 0.725, 8.902], [2.142, 4.213, 9.096], [4.516, 2.015, 8.522], [1.733, 2.605, 14.644], [9.978, 0.842, 7.467], [9.97, 1.032, 5.851], [5.452, 10.163, 7.567], [8.366, 7.775, 5.428], [2.428, 2.836, 9.916], [2.732, 6.909, 7.124], [1.403, 9.159, 11.315], [0.962, 0.732, 5.243], [2.769, 9.15, 13.519], [4.004, 1.26, 11.178], [2.746, 8.572, 12.044], [9.45, 2.54, 5.492], [2.49, 1.681, 6.981], [6.435, 7.884, 12.004], [7.912, 9.303, 5.769], [5.662, 9.168, 11.374], [6.339, 9.354, 9.896], [9.066, 6.73, 6.482], [6.864, 6.356, 11.642], [4.341, 6.862, 6.779], [4.889, 5.607, 5.874], [4.753, 1.252, 12.628], [9.337, 5.275, 5.801], [9.738, 3.685, 9.033], [5.75, 10.464, 12.433], [0.046, 7.358, 6.813], [2.353, 5.46, 10.086], [9.325, 4.781, 10.139], [7.828, 9.237, 7.402], [9.583, 9.36, 23.27], [1.565, 5.901, 21.405], [1.594, 5.068, 16.661], [0.196, 0.61, 22.991], [6.915, 7.61, 24.361], [5.764, 2.36, 24.8], [4.324, 2.358, 23.281], [2.955, 9.352, 24.743], [9.654, 9.198, 21.204], [0.511, 5.86, 24.806], [8.299, 3.518, 18.784], [5.764, 5.863, 24.8], [1.388, 2.503, 17.572], [2.829, 7.444, 16.402], [6.916, 4.111, 24.366], [2.954, 5.855, 24.754], [9.428, 6.084, 21.155], [0.197, 4.108, 22.994], [9.581, 2.36, 23.273], [1.04, 6.941, 17.527], [2.918, 0.608, 22.795], [5.444, 4.108, 22.985], [2.955, 2.351, 24.759], [1.821, 9.218, 20.986], [9.582, 5.86, 23.269], [0.142, 2.376, 21.283], [0.512, 2.358, 24.81], [5.342, 2.754, 12.883], [3.759, 2.493, 16.107], [4.987, 7.623, 19.06], [10.038, 1.31, 16.424], [1.108, 0.481, 17.717], [4.979, 5.34, 19.254], [7.032, 6.194, 19.027], [6.66, 7.877, 17.759], [5.445, 7.606, 22.975], [4.327, 5.856, 23.28], [2.921, 7.596, 22.795], [8.203, 2.364, 24.738], [6.14, 7.729, 20.914], [2.697, 2.284, 20.818], [3.202, 4.408, 19.356], [1.664, 7.606, 24.38], [1.662, 4.105, 24.386], [8.172, 4.11, 22.781], [5.318, 7.496, 16.358], [0.618, 7.476, 20.792], [8.171, 0.614, 22.781], [6.912, 0.611, 24.364], [0.022, 0.477, 19.436], [1.449, 0.842, 21.02], [8.203, 9.361, 24.731], [1.522, 3.98, 20.906], [0.391, 4.508, 19.353], [2.822, 3.806, 17.454], [2.919, 4.098, 22.802], [0.513, 9.358, 24.808], [4.328, 9.356, 23.272], [7.316, 8.854, 19.671], [1.664, 0.606, 24.382], [2.157, 7.348, 19.189], [0.2, 7.611, 22.986], [9.156, 5.399, 19.332], [5.764, 9.36, 24.794], [8.204, 5.864, 24.733], [4.738, 9.142, 21.114], [8.174, 7.608, 22.779], [0.934, 9.038, 17.205], [5.054, 6.002, 21.108], [5.442, 0.61, 22.979], [8.649, 10.389, 20.026], [3.3, 8.913, 19.66], [8.487, 10.403, 17.944], [9.233, 2.169, 14.324], [4.103, 6.578, 16.066], [4.291, 5.483, 17.265], [5.833, 3.438, 19.165], [2.277, 0.452, 15.82], [10.097, 7.246, 18.987], [7.334, 0.385, 17.093], [6.879, 1.836, 17.541], [7.104, 2.624, 18.959], [9.178, 6.287, 15.929], [7.798, 0.513, 15.61], [9.937, 10.157, 14.519], [2.877, 1.714, 15.106], [9.022, 5.194, 14.918], [6.204, 9.896, 17.19], [10.414, 7.198, 15.637], [9.328, 0.897, 15.104], [8.006, 7.186, 16.363], [0.019, 3.521, 15.753], [7.328, 1.526, 19.99], [3.739, 1.14, 13.938], [1.33, 8.982, 14.993], [9.644, 5.509, 17.223], [2.692, 0.146, 18.952], [4.061, 5.897, 14.774]]}, "structure_after_r2SCAN": {"cell_angstrom": [10.5, 10.5, 30.0], "elements": "O O O O O Si Si O Si Si Si O Si Si O O O Si O Si Si O O Si Si Si O O O O O Si O O O O O O O O Si O O O Si O O O O O O O O Si O O O Si Si O Si Si Si O Si O Si O O O O O Hf O O O Hf O Hf O O O O O O O Hf O O O Hf Hf O O O O Hf O O O O O O Hf Hf O Hf O Hf O O Hf O O Hf Hf O O Hf O Hf O Hf O Hf O Hf O O Hf O Hf O O Hf O O O O O O O Hf Hf O O P O O O O P O P P O O P O O O P O Y O O Y O O O", "tags": "10101100000011110010110100110001001100111010000101011100101101001011011021122222121211221221222121211111111222211122211221121112221212122121121111111111111111111111111111", "positions_angstrom": [[10.026, 7.41, 10.692], [6.463, 9.793, 5.19], [8.406, 6.037, 12.157], [7.145, 3.904, 5.571], [5.847, 5.288, 12.346], [9.353, 0.78, 8.963], [5.062, 9.721, 6.028], [4.737, 3.018, 6.114], [2.286, 0.317, 6.107], [1.471, 7.931, 7.376], [6.609, 5.971, 8.463], [3.157, 4.156, 7.844], [2.195, 5.511, 11.715], [9.747, 5.899, 11.249], [1.271, 8.131, 8.946], [3.245, 4.476, 12.418], [5.326, 6.929, 8.088], [5.747, 4.28, 6.305], [2.564, 6.982, 12.24], [3.699, 2.698, 7.304], [0.377, 8.694, 10.154], [4.848, 3.64, 10.547], [3.79, 0.089, 5.471], [4.823, 4.079, 12.125], [8.681, 3.822, 6.138], [6.807, 9.943, 8.457], [9.94, 9.963, 9.738], [4.146, 8.783, 11.064], [4.597, 8.189, 5.918], [6.177, 4.528, 7.856], [0.676, 4.201, 8.482], [3.985, 2.366, 10.03], [8.748, 3.639, 7.758], [8.982, 10.395, 5.251], [0.589, 5.332, 12.021], [6.808, 6.047, 10.044], [1.889, 9.407, 6.819], [8.011, 6.479, 7.742], [9.761, 2.191, 9.675], [7.717, 0.728, 8.915], [2.144, 4.202, 9.096], [4.516, 2.015, 8.522], [2.2, 2.082, 14.893], [9.978, 0.842, 7.467], [9.97, 1.032, 5.851], [5.452, 10.163, 7.567], [8.366, 7.775, 5.428], [2.42, 2.819, 9.915], [2.732, 6.909, 7.124], [1.462, 9.172, 11.253], [0.962, 0.732, 5.243], [2.957, 9.168, 13.407], [4.011, 1.23, 11.195], [2.803, 8.576, 11.949], [9.45, 2.54, 5.492], [2.49, 1.681, 6.981], [6.454, 7.826, 12.004], [7.912, 9.303, 5.769], [5.724, 9.086, 11.296], [6.412, 9.226, 9.837], [9.066, 6.73, 6.482], [6.882, 6.301, 11.642], [4.341, 6.862, 6.779], [4.889, 5.607, 5.874], [4.903, 1.174, 12.567], [9.337, 5.275, 5.801], [9.737, 3.686, 9.031], [5.909, 10.432, 12.241], [0.046, 7.358, 6.813], [2.376, 5.448, 10.096], [9.339, 4.799, 10.127], [7.828, 9.237, 7.402], [10.26, 8.589, 23.415], [2.252, 5.142, 21.518], [2.172, 4.427, 16.853], [0.873, -0.161, 23.135], [7.591, 6.839, 24.506], [6.44, 1.589, 24.945], [5.0, 1.587, 23.425], [3.632, 8.581, 24.888], [10.37, 8.479, 21.35], [1.188, 5.09, 24.951], [8.986, 2.838, 18.742], [6.44, 5.092, 24.945], [1.968, 1.811, 17.765], [3.491, 6.757, 16.482], [7.592, 3.34, 24.511], [3.631, 5.084, 24.899], [10.11, 5.336, 21.293], [0.873, 3.338, 23.138], [10.257, 1.59, 23.418], [1.679, 6.34, 17.609], [3.595, -0.162, 22.94], [6.12, 3.337, 23.129], [3.632, 1.58, 24.904], [2.533, 8.48, 21.13], [10.259, 5.09, 23.414], [0.72, 1.592, 21.426], [1.188, 1.587, 24.955], [5.358, 2.711, 12.86], [4.292, 1.923, 16.27], [5.655, 6.866, 19.226], [10.642, 0.578, 16.599], [1.805, -0.213, 17.822], [5.629, 4.599, 19.404], [7.71, 5.496, 19.19], [7.306, 7.172, 17.916], [6.122, 6.836, 23.12], [5.003, 5.085, 23.424], [3.598, 6.825, 22.939], [8.879, 1.593, 24.883], [6.832, 6.96, 21.073], [3.275, 1.497, 20.922], [3.87, 3.662, 19.559], [2.34, 6.835, 24.524], [2.338, 3.334, 24.531], [8.848, 3.339, 22.926], [5.983, 6.728, 16.519], [1.324, 6.734, 20.932], [8.848, -0.157, 22.926], [7.589, -0.16, 24.508], [0.709, -0.302, 19.54], [2.041, 0.061, 21.182], [8.879, 8.59, 24.876], [2.136, 3.215, 21.054], [1.012, 3.738, 19.502], [3.367, 3.158, 17.651], [3.596, 3.327, 22.947], [1.189, 8.587, 24.952], [5.005, 8.586, 23.417], [7.983, 8.134, 19.867], [2.34, -0.165, 24.526], [2.821, 6.665, 19.28], [0.876, 6.84, 23.13], [9.819, 4.715, 19.452], [6.44, 8.589, 24.938], [8.88, 5.093, 24.878], [5.425, 8.377, 21.274], [8.85, 6.837, 22.923], [1.565, 8.378, 17.217], [5.742, 5.229, 21.264], [6.118, -0.161, 23.123], [9.334, 9.659, 20.173], [3.996, 8.189, 19.798], [9.1, 9.641, 18.1], [9.761, 1.522, 14.567], [4.744, 5.844, 16.212], [4.874, 4.782, 17.442], [6.554, 2.734, 19.3], [2.877, -0.136, 15.9], [10.785, 6.544, 19.14], [7.953, -0.364, 17.245], [7.522, 1.101, 17.668], [7.82, 1.932, 19.035], [9.798, 5.657, 16.035], [8.412, -0.256, 15.766], [10.539, 9.516, 14.621], [3.38, 1.198, 15.256], [9.566, 4.541, 15.068], [6.801, 9.174, 17.36], [11.04, 6.526, 15.687], [9.924, 0.215, 15.272], [8.673, 6.593, 16.512], [0.499, 2.858, 16.04], [8.119, 0.876, 20.092], [4.206, 0.817, 14.012], [1.924, 8.342, 14.992], [10.265, 4.898, 17.343], [3.404, -0.635, 18.995], [4.711, 5.14, 14.933]]}, "notes_on_the_results": {"note": "This is one small cell. Its step scatters from cell to cell by 0.6 to 1.2 V, depending on the layer, so only the mean of many is a prediction. A state's shares are as the DFT code divides it among the atoms, and another division would give other shares. In 26 of the 114 cells in the mean, cutting 3 bonds or fewer would part the two films. The other 88 have a mean shift of −0.44 ± 0.13 V."}, "run_times": ["melt and quench of 2 cells with the learned potential PET-MAD, 64 runs (170 atoms): 2,610 to 5,539 s each on 4 vCPUs (AMD EPYC, Intel Xeon).", "r²SCAN relaxation, 128 runs (170 atoms): 126 to 662 s each on 16 vCPUs (AMD EPYC, Intel Xeon).", "HSE06 single point, 3 runs (170 atoms): 481 to 887 s each on 16 vCPUs (AMD EPYC, Intel Xeon)."]}